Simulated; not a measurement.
{"material": "amorphous Zr₄₈Ta₂₉Al₁₈Si₅ oxide", "nominal_atomic_percent": {"Al": 5.89, "O": 67.27, "Si": 1.64, "Ta": 9.49, "Zr": 15.71}, "how_its_cells_were_made": "The learned potential PET-MAD-S 1.6 cooled 6 melts of about 102 atoms (starting temperature 4100 to 4500 K) at 90 to 99 K/ps, with its pressure corrected to DFT's, to 45% of their starting temperature, and then to 300 K in a few ps. VASP, in r²SCAN+rVV10 without spin, then relaxed each glass's atoms and volume at 0 K. Springs kept the hot anions from pairing. So fast a quench leaves more disorder than a real glass has, and the composition may really crystallise or unmix.", "cell": "Number 4 of 6. One cell's values scatter about the glass's.", "atoms_in_the_cell": {"Al": 6, "O": 65, "Si": 2, "Ta": 8, "Zr": 16}, "structure": {"method": "A learned potential's quench, last relaxed in r²SCAN+rVV10 by our DFT code.", "cubic_cell_side_angstrom": 10.721, "positions_angstrom": {"Al": [[7.25, 8.44, 2.3], [6.54, 1.83, 7.89], [7.81, 6.71, 5.09], [4.86, 8.19, 4.41], [7.29, 0.53, 1.89], [6.67, 10.37, 5.5]], "O": [[3.45, 1.87, 3.42], [3.17, 4.55, 4.23], [6.07, 0.43, 6.96], [2.85, 5.93, 9.54], [0.71, 5.95, 4.7], [6.55, 5.23, 2.04], [5.48, 9.35, 9.4], [2.65, 3.2, 8.62], [10.11, 4.96, 7.01], [10.71, 8.45, 8.43], [5.54, 9.01, 5.87], [2.13, 4.94, 1.76], [8.66, 7.43, 6.4], [0.03, 9.24, 5.83], [5.19, 2.87, 8.42], [5.51, 8.31, 2.76], [3.74, 2.34, 6.28], [10.28, 2.31, 6.71], [3.44, 2.24, 0.22], [7.3, 3.74, 0.09], [7.96, 2.01, 2.59], [1.24, 8.73, 3.65], [3.67, 0.72, 8.39], [8.17, 0.88, 0.37], [7.54, 3.02, 7.16], [8.87, 5.71, 10.39], [4.72, 4.46, 10.43], [5.24, 6.88, 10.69], [10.28, 8.1, 1.94], [0.69, 2.97, 3.72], [1.51, 6.55, 7.16], [9.55, 2.57, 9.32], [3.65, 9.74, 4.23], [6.55, 5.67, 8.97], [6.43, 1.14, 9.48], [5.84, 3.9, 4.51], [8.14, 8.28, 8.81], [8.35, 9.92, 5.63], [2.63, 9.19, 6.97], [0.97, 10.57, 0.55], [6.03, 6.65, 4.99], [5.63, 1.41, 1.65], [8.28, 5.03, 4.92], [7.68, 7.46, 0.85], [10.37, 0.31, 3.32], [1.56, 4.02, 6.38], [9.31, 4.12, 2.22], [4.21, 7.54, 8.11], [8.83, 10.67, 8.37], [2.97, 7.62, 1.83], [8.14, 9.92, 2.72], [9.29, 9.54, 0.0], [8.89, 2.66, 4.56], [1.71, 0.74, 5.32], [4.53, 5.08, 7.01], [6.06, 0.32, 3.99], [10.48, 2.11, 1.05], [0.91, 7.5, 10.54], [0.65, 4.24, 10.02], [3.54, 10.35, 1.45], [6.4, 9.73, 1.01], [2.97, 9.16, 9.98], [3.64, 6.92, 4.56], [1.04, 1.18, 9.1], [8.18, 7.65, 3.67]], "Si": [[0.79, 5.46, 6.25], [3.77, 2.31, 7.86]], "Ta": [[4.74, 5.21, 5.16], [1.84, 9.67, 5.29], [9.99, 2.08, 2.92], [4.43, 0.45, 3.0], [6.89, 5.78, 0.24], [4.71, 5.84, 8.78], [8.99, 3.55, 6.19], [9.22, 9.01, 7.28]], "Zr": [[4.59, 9.61, 7.66], [9.7, 9.13, 3.82], [2.6, 0.5, 10.27], [9.48, 3.82, 0.19], [4.61, 8.62, 0.69], [0.6, 3.03, 8.27], [2.27, 2.72, 4.9], [1.97, 7.68, 8.71], [2.17, 6.19, 3.3], [2.6, 4.23, 0.01], [9.61, 7.66, 10.34], [10.02, 0.68, 10.23], [5.62, 2.58, 10.65], [7.39, 10.0, 9.84], [7.54, 3.93, 3.26], [1.35, 8.78, 1.44]]}}, "density": {"method": "The volume that VASP's r²SCAN+rVV10 gave after the learned potential's quench.", "known_error": "It was 4% from the measured density (root mean square) in 45 oxide glasses and dense films.", "g_per_cm3": 5.61}, "thermal_conductivity": {"method": "Calculated by the harmonic theory of Allen and Feldman, in r²SCAN+rVV10 without spin, by our plane-wave PAW DFT code. That relaxed the cell's atoms again at its volume, to 0.003 eV/Å, and found its force constants by perturbation theory, at 500 eV and Γ. They were interpolated to 4×4×4 wavevectors, with the long-ranged forces of the Born charges. A mode's diffusivity sums its couplings to the others by the heat flux, and we gave that sum's delta function a Gaussian's standard deviation of 1.2 meV, which is four spacings of the lower half of the modes. The modes have Bose–Einstein statistics, and the structure is frozen at every temperature. Anharmonicity, the long free paths of sound waves, any electrons' heat and a film's interfaces are left out.", "known_error": "It usually reads low, and it failed its check on films. For about 55 bulk oxide glasses at room temperature, it gave a median 0.8 of the measured value, and 0.65 to 1.1 for eight in ten. About a quarter of those were measured as diffusivities, which we multiplied by our own heat capacities. For 19 oxide and nitride films the median was 0.8 too, but that range was 0.5 to 1.6, and it predicted the changes between one laboratory's films no better than assuming none. In–Zn and In–Ga–Zn oxides read 0.45 to 0.75, and no oxide of Hf or Zr could be checked. Other temperatures are nearly unchecked, and the cold values can be much lower still, as Si₃N₄'s was at 100 K.", "at_300_k_w_per_m_k": 0.874, "along_x_y_and_z_at_300_k_w_per_m_k": [0.932, 0.853, 0.838], "by_temperature_w_per_m_k": {"100 K": 0.414, "150 K": 0.588, "200 K": 0.715, "250 K": 0.808, "300 K": 0.874, "400 K": 0.96, "500 K": 1.01, "600 K": 1.04}}, "dielectric_response": {"method": "Perturbation theory in r²SCAN+rVV10 by our DFT code, on a shifted 2×2×2 mesh, with the ions' part from the harmonic modes at Γ. One soft mode can dominate that part in a cell.", "known_error": "These weren't themselves checked against measurements. In 356 oxide cells both constants were a median 2% above those of a method in VASP, whose static constant erred by about 25% against measured oxides. That one was 1.6 to 1.8 times too high for five of nine films with much La or Zr, and only 0.4 to 0.6 of the four highest measured constants, those of Nb₂O₅, SrTa₂O₆, LaLuO₃ and a bismuth borate.", "electronic_dielectric_constant": 4.1, "static_dielectric_constant": 19.3, "mean_born_charges_e": {"Al": 3.1, "O": -2.36, "Si": 3.61, "Ta": 5.66, "Zr": 5.14}}, "run_times": ["r²SCAN+rVV10 relaxation, perturbation theory with a field and Allen–Feldman sums in our DFT code (97 atoms): 489 s on 16 vCPUs (AMD EPYC)."]}